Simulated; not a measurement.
{"formula": "SrY2S4", "space_group": "Pnma", "property": "Seebeck coefficient against doping and temperature", "of": {"carriers": "holes"}, "method": {"name": "Boltzmann equation at a constant relaxation time, on HSE06's bands with spin–orbit coupling, as our own script fitted them to its levels and r²SCAN's", "program": "The DFT code and BoltzTraP2 26.3.1", "known_error": "In our only tests with gaps over 1 eV in r²SCAN, on three oxides and TiCoSb, whose gaps reach 2.2 eV, it fell short of all 14 measured coefficients, typically by a third. Our checks add no k-points between the lines that a note describes, so a value can occasionally be off by several times what they show, above all where many bands cross near an edge, as in a supercell."}, "notes": ["Each mass is that of one parabolic band with as many holes and the same conductivity or Seebeck coefficient.", "The values without an axis are for grains of all orientations side by side.", "While one sign of carrier conducts, the coefficient depends on how the relaxation time changes with energy, and not on its length. The second set of values has scattering in proportion to the density of states, which in doped crystals missed measurements by more, nearly always falling short, and sometimes had the wrong sign.", "The highest power factor is sought among the dopings of 10¹⁷ to 10²¹ per cm³ that give the coefficient the carriers' own sign, and leave the Fermi level within 0.5 eV of the gap.", "Doping only moves the Fermi level in the static crystal's bands, which is crude at 10²¹ per cm³. Phonon drag and polarons are left out, and whether the crystal can be so doped or so heated isn't calculated.", "The remaining notes are on the crystal's structure and ground state.", "The gap in r²SCAN is typically 20 to 30% too narrow, by our tests."], "values": {"net_doping_per_cm3": [1e+18, 1e+19, 1e+20, 1e+21], "seebeck_coefficient_microvolt_per_K": {"300 K": [509, 312, 132, 45], "600 K": [606, 409, 220, 88], "900 K": [673, 476, 283, 125]}, "seebeck_coefficient_with_scattering_by_density_of_states_microvolt_per_K": {"300 K": [466, 269, 89, -3], "600 K": [544, 346, 154, 15], "900 K": [598, 400, 205, 45]}, "seebeck_coefficient_by_axis_microvolt_per_K": {"a": {"300 K": [502, 305, 124, 28], "600 K": [587, 389, 199, 51], "900 K": [640, 442, 248, 76]}, "b": {"300 K": [548, 351, 166, 74], "600 K": [663, 465, 275, 134], "900 K": [739, 541, 346, 175]}, "c": {"300 K": [508, 312, 134, 43], "600 K": [612, 415, 228, 92], "900 K": [681, 483, 291, 131]}}, "conductivity_over_relaxation_time_1e18_per_ohm_m_s": {"300 K": [0.03, 0.3, 2.7, 17], "600 K": [0.024, 0.24, 2.3, 16], "900 K": [0.019, 0.19, 1.8, 14]}, "conductivity_over_relaxation_time_by_axis_1e18_per_ohm_m_s": {"a": {"300 K": [0.06, 0.59, 5.2, 24], "600 K": [0.044, 0.43, 3.9, 20], "900 K": [0.031, 0.31, 2.9, 17]}, "b": {"300 K": [0.011, 0.12, 1.3, 15], "600 K": [0.013, 0.13, 1.4, 15], "900 K": [0.014, 0.14, 1.4, 15]}, "c": {"300 K": [0.019, 0.19, 1.7, 12], "600 K": [0.016, 0.16, 1.5, 11], "900 K": [0.013, 0.13, 1.3, 10]}}, "fermi_level_below_the_valence_band_top_eV": {"300 K": [-0.09, -0.03, 0.05, 0.23], "600 K": [-0.24, -0.12, 0.01, 0.21], "900 K": [-0.43, -0.25, -0.06, 0.18]}, "conductivity_mass_in_electron_masses": {"300 K": [0.93, 0.94, 1.0, 1.7], "600 K": [1.2, 1.2, 1.2, 1.8], "900 K": [1.5, 1.5, 1.5, 2.0]}, "seebeck_mass_in_electron_masses": {"300 K": [1.1, 1.1, 1.1, 1.5], "600 K": [1.2, 1.2, 1.2, 1.5], "900 K": [1.3, 1.3, 1.4, 1.6]}, "highest_power_factor_over_relaxation_time_1e10_W_per_m_K2_s": {"300 K": 4.9, "600 K": 13, "900 K": 22}, "doping_at_that_power_factor_per_cm3": {"300 K": 7e+19, "600 K": 4e+20, "900 K": 7e+20}, "seebeck_coefficient_at_that_power_factor_microvolt_per_K": {"300 K": 154, "600 K": 130, "900 K": 146}, "gap_of_these_bands_eV": 2.75}, "structure": {"cell": {"a": 12.039, "b": 3.992, "c": 14.347}, "sites": [["Sr", "4c", 0.2419, 0.25, 0.162], ["Y", "4c", 0.0666, 0.25, 0.3894], ["Y", "4c", 0.0817, 0.25, 0.8994], ["S", "4c", 0.0866, 0.25, 0.578], ["S", "4c", 0.2933, 0.25, 0.8257], ["S", "4c", 0.3707, 0.25, 0.5275], ["S", "4c", 0.4763, 0.25, 0.2842]], "relaxed_in": "r²SCAN", "starting_structure": "a calculated one from the Materials Project"}, "ground_state": {"method": "r²SCAN", "program": "dft", "energy_above_hull_meV_per_atom": 0, "magnetic_order": "none"}, "notes_on_the_results": {"notes": ["The bands are r²SCAN's, corrected by a fit to HSE06's own levels at 34 k-points. Near the edges the fit misses a point that is left out of it by about 1 meV, on average.", "The bands have a gap of 2.75 eV, against a gap of 2.23 eV in r²SCAN with spin–orbit coupling.", "The sums count the calculated bands' states within 1.2 eV of the band edges, with BoltzTraP2's limit on the Fermi function's argument (fd._FD_XMAX) set to 60. For the second set, our script finds the mean squared velocity at each energy in bins of 0.005 meV, on up to eight randomly shifted k-meshes.", "BoltzTraP2 interpolated the bands from 351 k-points that symmetry leaves distinct, and misses further points near the edges by about 1 meV. The crystal's lattice planes lie up to 14.3 Å apart, so each k-point near a band edge was put on a line of 16 across the zone, at right angles to those planes. As a check, the sums were repeated with lines of half as many, and with a Fourier series that is smoother from one line to the next, each time with other random shifts. That changes the given tables of Seebeck coefficients and conductivities by 3% or less, with a coefficient's size taken as at least 86 μV/K and at most 500."]}, "run_times": {"this_property": ["r²SCAN+SOC single point with band energies, 5 runs (28 atoms, 12 k-points): from 23 s (bands at 4 k-points) to 90 s (bands at 57 k-points) on 16 vCPUs (AMD EPYC), summing to 5.2 min.", "Gaussian-process model of a hybrid's correction to the bands, 3 runs: 1 to 2 s each on 4 vCPUs (Intel Xeon), summing to 5 s.", "HSE06+SOC single point with band energies, 4 runs (28 atoms, 6 k-points, light settings): from 2.3 min (bands at 6 k-points) to 3.0 min (bands at 9 k-points) on 32 vCPUs (AMD EPYC), summing to 11 min.", "r²SCAN+SOC single point with band energies, 4 runs (28 atoms, 12 k-points, bands at 59 k-points): 87 s to 2.4 min each on 16 vCPUs (Intel Xeon), summing to 8.2 min.", "BoltzTraP2, band interpolation and Boltzmann transport, 3 runs (28 atoms, 24 bands): from 14 s (186 irreducible k-points) to 26 s (351 irreducible k-points) on 4 vCPUs (AMD EPYC), summing to 64 s.", "Together these used 9.3 vCPU-hours."]}}